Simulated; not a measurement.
{"formula": "RbAuZrS3", "space_group": "P2_1/m", "property": "refractive index and optical absorption", "method": {"name": "r²SCAN+rVV10 by independent particles, moved to HSE06's gap, without excitons, local fields, phonons or spin–orbit coupling", "program": "dft", "known_error": "In our tests on 54 crystals with direct gaps over 1.2 eV, it missed the refractive index measured below the gap by 3% on average, while Abbe numbers were about a quarter too high, and absorption near the edge was often only half the measured."}, "notes": ["If p, d or f levels of Au form a band edge, spin–orbit coupling mixes them, which can shrink the spread between polarisations.", "Coordinates of k are in the reciprocal axes of the conventional cell."], "caution": "Some of these results are doubtful; see the notes after them.", "structure": {"cell": {"a": 8.646, "b": 3.729, "c": 9.717, "beta": 110.79}, "sites": [["Rb", "2e", 0.2221, 0.25, 0.2421], ["Au", "2e", 0.1148, 0.25, 0.543], ["Zr", "2e", 0.6808, 0.25, 0.1549], ["S", "2e", 0.1254, 0.25, 0.8586], ["S", "2e", 0.54, 0.25, 0.8709], ["S", "2e", 0.6948, 0.25, 0.4226]], "relaxed_in": "r²SCAN+rVV10", "starting_structure": "a calculated one from the Alexandria database"}, "values": {"refractive_index_at_long_wavelengths": 3.52, "electronic_permittivity": 12.4, "refractive_index_at_589_nm": 2.76, "refractive_index_at_589_nm_by_polarisation": {"along b": 2.65, "at 42° from a": 2.81, "at 21° from c": 2.9}, "birefringence_at_long_wavelengths": 2.076, "birefringence_at_589_nm": 0.257, "abbe_number": null, "onset_of_direct_absorption_at_1_per_μm_eV": 0.58, "onset_above_band_gap_eV": 0.04, "onset_of_direct_absorption_at_10_per_μm_eV": 0.72, "direct_absorption_at_589_nm_per_μm": 14, "efficiency_of_an_ideal_solar_cell_0.5_μm_thick_by_direct_absorption_percent": 16.0}, "ground_state": {"method": "r²SCAN+rVV10", "program": "dft", "energy_above_hull_meV_per_atom": 9, "magnetic_order": "none"}, "notes_on_the_results": {"notes": ["Every transition is moved up by 0.03 eV, which makes the least direct gap 0.58 eV, as in HSE06. The band gap in HSE06 is 0.54 eV, and without phonons nothing is absorbed between the two.", "The transition across r²SCAN+rVV10's least direct gap, at the zone-boundary point k = (0.5, 0, 0), is allowed: its Kane energy 2|p|²/m is 1.28 eV, as a mean over polarisations.", "Some polarisation reaches 1 per μm at 0.58 eV, and at 2.06 eV all of them do, a spread of 1.48 eV. The first polarisation lies along b and the last at 12° from c, 90° apart.", "Up to 8 eV, the mean ε₂, smoothed by 0.1 eV, has peaks of 14 at 0.8 eV, 4.4 at 1.9 eV, 7.8 at 3.5 eV and 9.2 at 5.6 eV.", "Light of 589 nm lies above the direct gap, so the index there is the real part of a complex one, which we haven't tested and which can change fast with the wavelength. The mean index doesn't rise from 656 nm to 486, where it is 2.79 and 2.66, so it has no Abbe number.", "Sunlight (AM1.5G) offers 65.4 mA/cm² above the band gap of 0.54 eV, of which a film 500 nm thick on a mirror, with no reflection at its front, absorbs 63.0. With only the radiative loss of a perfect absorber with that gap, a film's efficiency would be 16.0%.", "Spin–orbit coupling, which is left out, widens the least direct gap by 0.07 eV, and may move the onsets by as much.", "The onsets share the error of HSE06's gap. In our tests on 27 semiconductors to which it gave under 1 eV, HSE06 missed the measured gap by 0.2 eV on average.", "The remaining notes are on the crystal's structure and ground state.", "At its size, the gap in r²SCAN+rVV10 is typically 20 to 40% too narrow, by our tests, and can be under half the real one."]}, "run_times": {"this_property": ["HSE06 single point with band energies (12 atoms, 70 k-points, bands at 3 k-points): 14 s on 16 vCPUs (AMD EPYC).", "r²SCAN+rVV10 single point with independent-particle optics (12 atoms, 120 k-points, 60-point k-mesh for the optics, 122 bands, k·p interpolation between the k-points): 35 s on 16 vCPUs (Intel Xeon).", "r²SCAN+rVV10 single point with independent-particle optics (12 atoms, 120 k-points, 1 k-point for the optics, 29 empty bands): 19 s on 16 vCPUs (Intel Xeon).", "Together these used 18 vCPU-minutes."]}}